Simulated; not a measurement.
{"material": "amorphous Si₈₂Zn₁₈ oxide", "nominal_atomic_percent": {"O": 64.54, "Si": 29.08, "Zn": 6.38}, "how_its_cells_were_made": "The learned potential PET-MAD-S 1.6 cooled 6 melts of about 100 atoms (starting temperature 4100 to 4400 K) at 91 to 98 K/ps, with its pressure corrected to DFT's, to 45% of their starting temperature, and then to 300 K in a few ps. VASP, in r²SCAN+rVV10 without spin, then relaxed each glass's atoms and volume at 0 K. Springs kept the hot anions from pairing. So fast a quench leaves more disorder than a real glass has, and the composition may really crystallise or unmix.", "cell": "Number 6 of 6. One cell's values scatter about the glass's.", "atoms_in_the_cell": {"O": 64, "Si": 29, "Zn": 6}, "structure": {"method": "A learned potential's quench, last relaxed in r²SCAN+rVV10 by our DFT code.", "cubic_cell_side_angstrom": 11.213, "positions_angstrom": {"O": [[10.38, 4.32, 2.46], [5.2, 2.77, 11.0], [8.26, 7.74, 1.39], [8.54, 8.97, 3.65], [4.69, 9.3, 9.76], [10.77, 2.01, 3.57], [1.88, 0.4, 0.95], [3.54, 4.74, 0.53], [10.34, 5.64, 9.15], [1.3, 0.13, 7.61], [3.56, 7.18, 10.73], [9.62, 11.17, 4.7], [0.31, 1.39, 10.07], [7.77, 4.87, 9.0], [5.6, 9.19, 7.0], [9.02, 0.64, 10.08], [6.61, 7.17, 3.34], [3.41, 9.35, 0.95], [3.46, 9.24, 5.61], [7.08, 1.18, 0.92], [4.93, 6.44, 8.22], [3.86, 10.96, 7.53], [6.33, 0.63, 9.86], [7.66, 10.02, 5.82], [5.49, 4.84, 2.87], [1.28, 10.64, 5.03], [5.18, 0.13, 5.28], [10.35, 4.69, 5.09], [2.06, 6.7, 1.59], [2.52, 1.66, 5.74], [7.79, 7.46, 10.06], [11.16, 1.52, 6.14], [3.7, 3.09, 3.94], [1.82, 8.4, 3.66], [9.64, 3.2, 9.98], [7.76, 10.22, 8.41], [8.36, 2.57, 2.72], [4.53, 0.43, 0.69], [7.42, 0.13, 3.38], [7.81, 7.78, 7.43], [9.35, 6.51, 3.45], [8.91, 2.48, 5.42], [0.9, 5.97, 3.72], [1.38, 5.65, 10.53], [10.21, 2.01, 1.0], [6.15, 3.35, 4.92], [5.79, 8.12, 0.6], [3.9, 4.21, 9.22], [2.29, 9.0, 8.35], [5.58, 5.88, 5.3], [10.83, 8.61, 8.43], [1.09, 3.93, 8.49], [5.68, 4.18, 7.33], [5.74, 2.11, 2.77], [7.91, 4.9, 6.03], [3.21, 4.93, 6.74], [1.06, 8.31, 6.16], [2.59, 0.1, 9.79], [2.55, 2.55, 10.76], [7.69, 9.85, 11.06], [3.34, 10.98, 3.03], [1.34, 6.58, 8.1], [9.71, 3.69, 7.51], [3.75, 6.66, 3.59]], "Si": [[0.78, 5.39, 9.04], [0.97, 8.12, 7.76], [9.94, 2.77, 2.39], [8.17, 7.55, 2.98], [4.37, 8.56, 11.12], [7.25, 9.27, 7.18], [9.21, 3.98, 5.98], [1.36, 0.64, 6.07], [2.64, 6.06, 0.23], [7.68, 10.94, 9.86], [1.81, 1.14, 10.74], [4.34, 4.95, 7.87], [2.17, 6.9, 3.17], [5.72, 1.25, 0.01], [7.19, 1.46, 2.5], [7.35, 8.29, 0.16], [10.57, 5.44, 3.65], [5.23, 3.41, 3.58], [10.01, 1.78, 10.63], [3.82, 3.55, 10.68], [2.57, 10.62, 8.38], [1.93, 9.14, 5.07], [6.33, 4.59, 5.92], [3.29, 10.89, 1.47], [4.59, 10.27, 6.24], [5.33, 6.23, 3.73], [10.05, 1.47, 4.91], [8.25, 10.36, 4.38], [9.25, 4.4, 8.97]], "Zn": [[6.83, 6.45, 8.64], [9.27, 7.76, 8.86], [2.96, 3.51, 5.67], [3.87, 1.06, 4.23], [0.16, 2.44, 8.0], [4.26, 8.17, 8.33]]}}, "density": {"method": "The volume that VASP's r²SCAN+rVV10 gave after the learned potential's quench.", "known_error": "It was 4% from the measured density (root mean square) in 45 oxide glasses and dense films.", "g_per_cm3": 2.63}, "thermal_conductivity": {"method": "Calculated by the harmonic theory of Allen and Feldman, in r²SCAN+rVV10 without spin, by our plane-wave PAW DFT code. That relaxed the cell's atoms again at its volume, to 0.003 eV/Å, and found its force constants by perturbation theory, at 500 eV and Γ. They were interpolated to 4×4×4 wavevectors, with the long-ranged forces of the Born charges. A mode's diffusivity sums its couplings to the others by the heat flux, and we gave that sum's delta function a Gaussian's standard deviation of 1.5 meV, which is four spacings of the lower half of the modes. The modes have Bose–Einstein statistics, and the structure is frozen at every temperature. Anharmonicity, the long free paths of sound waves, any electrons' heat and a film's interfaces are left out.", "known_error": "It usually reads low, and it failed its check on films. For about 55 bulk oxide glasses at room temperature, it gave a median 0.8 of the measured value, and 0.65 to 1.1 for eight in ten. About a quarter of those were measured as diffusivities, which we multiplied by our own heat capacities. For 19 oxide and nitride films the median was 0.8 too, but that range was 0.5 to 1.6, and it predicted the changes between one laboratory's films no better than assuming none. In–Zn and In–Ga–Zn oxides read 0.45 to 0.75, and no oxide of Hf or Zr could be checked. Other temperatures are nearly unchecked, and the cold values can be much lower still, as Si₃N₄'s was at 100 K.", "at_300_k_w_per_m_k": 0.912, "along_x_y_and_z_at_300_k_w_per_m_k": [0.866, 1.01, 0.864], "by_temperature_w_per_m_k": {"100 K": 0.469, "150 K": 0.643, "200 K": 0.762, "250 K": 0.848, "300 K": 0.912, "400 K": 1.0, "500 K": 1.06, "600 K": 1.09}}, "dielectric_response": {"method": "Perturbation theory in r²SCAN+rVV10 by our DFT code, on a shifted 2×2×2 mesh, with the ions' part from the harmonic modes at Γ. One soft mode can dominate that part in a cell.", "known_error": "These weren't themselves checked against measurements. In 356 oxide cells both constants were a median 2% above those of a method in VASP, whose static constant erred by about 25% against measured oxides. That one was 1.6 to 1.8 times too high for five of nine films with much La or Zr, and only 0.4 to 0.6 of the four highest measured constants, those of Nb₂O₅, SrTa₂O₆, LaLuO₃ and a bismuth borate.", "electronic_dielectric_constant": 2.33, "static_dielectric_constant": 5.51, "mean_born_charges_e": {"O": -1.66, "Si": 3.25, "Zn": 1.97}}, "run_times": ["r²SCAN+rVV10 relaxation, perturbation theory with a field and Allen–Feldman sums in our DFT code (99 atoms): 403 s on 16 vCPUs (AMD EPYC)."]}